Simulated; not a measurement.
{"formula": "Ta2VMo", "space_group": "Fm-3m", "property": "plasma frequency and Fermi velocity", "method": {"name": "r²SCAN", "program": "The DFT code and BoltzTraP2 26.3.1", "known_error": "In our tests on 28 metals, its plasma frequencies missed the measured ones by 13% in the median and were mostly too high, most of all in the magnets Fe and FeSn, at 1.7 and 2.6 times the measured."}, "notes": ["BoltzTraP2 interpolated the bands from 396 irreducible k-points. The sums over the Fermi surface are at 300 K, without spin–orbit coupling, averaged over magnetic domains. The plasma frequency is Drude's, unscreened. All electrons are taken to have one mean free path λ, which isn't calculated. Correlations that make electrons heavier are left out.", "These are the figures of the magnetic order that is given, and can change much with that order.", "The remaining notes are on the crystal's structure and ground state.", "r²SCAN can give a metal moments that are too large, or that the real one lacks, and can choose the wrong order."], "caution": "The crystal's structure or ground state is in some doubt; see the notes after the results.", "values": {"plasma_frequency_eV": 4.98, "rms_fermi_velocity_1e5_m_per_s": 4.47, "resistivity_times_mean_free_path_1e-16_ohm_m2": 9.96}, "structure": {"cell": {"a": 6.413}, "sites": [["Ta", "8c", 0.25, 0.25, 0.25], ["V", "4a", 0, 0, 0], ["Mo", "4b", 0.5, 0.5, 0.5]], "relaxed_in": "r²SCAN", "starting_structure": "a calculated one from the Alexandria database"}, "ground_state": {"method": "r²SCAN", "program": "dft", "energy_above_hull_meV_per_atom": 58, "magnetic_order": "antiferromagnetic"}, "notes_on_the_results": {"notes": ["On their own k-mesh, these sums have 0.78 states per eV and atom at the Fermi level.", "The remaining notes are on the crystal's structure and ground state.", "In its magnetic order, a distortion strains the crystal by up to 0.3%, which is averaged out in the structure that is given."]}, "run_times": {"this_property": ["r²SCAN single point with band energies, 5 runs (8 atoms, 864 k-points, spin-polarised): from 13 s to 30 s (both of those: bands at 320 k-points) on 16 vCPUs, summing to 1.8 min.", "BoltzTraP2, band interpolation and Boltzmann transport, 3 runs (8 atoms): from 10 s (14 bands, 396 irreducible k-points) to 12 s (14 bands, 169 irreducible k-points) on 4 vCPUs (Intel Xeon), summing to 33 s.", "Together these used 31 vCPU-minutes."]}}